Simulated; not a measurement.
{"formula": "Ba2ZnBi3", "space_group": "Pmm2", "property": "plasma frequency and Fermi velocity", "method": {"name": "r²SCAN+rVV10", "program": "The DFT code and BoltzTraP2 26.3.1", "known_error": "In our tests on 28 metals, its plasma frequencies missed the measured ones by 13% in the median and were mostly too high, most of all in the magnets Fe and FeSn, at 1.7 and 2.6 times the measured."}, "notes": ["BoltzTraP2 interpolated the bands from 420 irreducible k-points. The sums over the Fermi surface are at 300 K, without spin–orbit coupling. The plasma frequency is Drude's, unscreened. All electrons are taken to have one mean free path λ, which isn't calculated. Correlations that make electrons heavier are left out."], "structure": {"cell": {"a": 4.667, "b": 4.971, "c": 9.513}, "sites": [["Ba", "1a", 0, 0, 0], ["Ba", "1c", 0.5, 0, 0.4948], ["Zn", "1b", 0, 0.5, 0.6649], ["Bi", "1b", 0, 0.5, 0.3785], ["Bi", "1d", 0.5, 0.5, 0.1446], ["Bi", "1d", 0.5, 0.5, 0.8083]], "relaxed_in": "r²SCAN+rVV10", "starting_structure": "a calculated one from the Alexandria database"}, "values": {"plasma_frequency_eV": 2.85, "rms_fermi_velocity_1e5_m_per_s": 4.63, "resistivity_times_mean_free_path_1e-16_ohm_m2": 30.5, "lowest_plasma_frequency_eV": 1.95, "highest_plasma_frequency_eV": 3.67, "resistivity_times_mean_free_path_along_best_axis_1e-16_ohm_m2": 21.4, "resistivity_times_mean_free_path_along_worst_axis_1e-16_ohm_m2": 50.8}, "ground_state": {"method": "r²SCAN+rVV10", "program": "dft", "energy_above_hull_meV_per_atom": 109, "magnetic_order": "none"}, "notes_on_the_results": {"notes": ["The plasma frequency is 3.67 eV along c, 2.66 along a and 1.95 along b, with a root mean square of 2.85. On their own k-mesh, these sums have 0.53 states per eV and atom at the Fermi level.", "The resistivity times λ is 21.4 × 10⁻¹⁶ Ω m² along c, 31.2 along a and 50.8 along b, with a harmonic mean of 30.5.", "The remaining notes are on the crystal's structure and ground state.", "Spin–orbit coupling takes the ground state's density of states at the Fermi level from 0.54 to 0.68 per eV per atom."]}, "run_times": {"this_property": ["r²SCAN+rVV10 single point with band energies (6 atoms, 216 k-points, bands at 72 k-points): 54 s on 4 vCPUs (Intel Xeon).", "r²SCAN+rVV10 single point with band energies, 4 runs (6 atoms, 216 k-points): from 19 s (bands at 165 k-points) to 31 s (bands at 320 k-points) on 16 vCPUs (Intel Xeon), summing to 93 s.", "BoltzTraP2, band interpolation and Boltzmann transport, 3 runs (6 atoms): from 3 s (3 bands, 72 irreducible k-points) to 4 s (4 bands, 420 irreducible k-points) on 4 vCPUs (AMD EPYC), summing to 10 s.", "Together these used 29 vCPU-minutes."]}}